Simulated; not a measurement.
{"formula": "LaInO3", "space_group": "Pnma", "property": "surface energy and band edges", "of": {"face": "(1 1 0)", "termination": "O (out of LaO), with half a plane of O at 0.18 Å, La (out of LaO) at 0.47 Å and O at 0.75 Å beneath it as cut"}, "method": {"name": "r²SCAN on a slab, with HSE06 for the band edges that are marked so", "program": "dft", "known_error": "In our tests on ten faces, ionisation energies were on average 0.4 eV off in HSE06 and 0.8 in r²SCAN, and up to 1.1 and 1.7 too low (MgO), and seven faces' affinities 0.3 and 0.4 eV off on average, and up to 0.9 and 1.2; the surface energy is untested."}, "notes": ["The band edges are the crystal's own, and leave out the face's states in the gap.", "The cut isn't flat, but goes round some atoms.", "The cut breaks 13.7 La–O (2.40 to 2.96 Å) and 10.3 In–O (2.17 to 2.18 Å) bonds per nm², for the two new faces together.", "The slab is bare and stoichiometric. A learned potential (PET-OMat) chose its cut and starting positions, from which r²SCAN relaxed it, with its middle held. A reconstruction may have been missed.", "The remaining notes are on the crystal's structure and ground state.", "The gap in r²SCAN is typically 20 to 30% too narrow, by our tests."], "caution": "The crystal's structure or ground state is in some doubt; see the notes after the results.", "structure": {"cell": {"a": 5.949, "b": 8.252, "c": 5.734}, "sites": [["La", "4c", 0.0533, 0.25, 0.4845], ["In", "4a", 0, 0, 0], ["O", "4c", 0.4552, 0.25, 0.6129], ["O", "8d", 0.1984, 0.5598, 0.6961]], "relaxed_in": "r²SCAN", "starting_structure": "a measured one from the Crystallography Open Database", "slab": {"atoms": 100, "thickness_A": 24.1, "surface_cell": {"a": 5.73, "b": 10.17, "gamma": 90.0}}}, "values": {"surface_energy_J_per_m2": 1.4, "ionisation_energy_eV": 6.21, "electron_affinity_eV": 2.71, "ionisation_energy_hse06_eV": 6.8, "electron_affinity_hse06_eV": 2.49, "gap_at_face_eV": 2.93, "filled_surface_states_above_valence_top_eV": 0.24, "empty_surface_states_below_conduction_bottom_eV": 0.32, "tensile_surface_stress_averaged_over_directions_N_per_m": -0.2, "outer_atoms_move_out_from_slab_middle_A": {"O": -0.14}}, "ground_state": {"method": "r²SCAN", "program": "dft", "energy_above_hull_meV_per_atom": 0, "magnetic_order": "none"}, "notes_on_the_results": {"notes": ["The remaining notes are on the crystal's structure and ground state.", "Only estimates put some other structures of this formula higher, so one may still be lower. They rest partly on a stored DFT result in the DFT code's r²SCAN, and partly on structures that a learned potential relaxed, and DFT didn't."]}, "run_times": {"this_property": ["The learned potential PET-OMat, screening and relaxations of candidate slabs, 5 runs (at most 128 atoms): from 65 s (1 face) to 11 min (13 faces) on 16 vCPUs, summing to 16 min.", "r²SCAN relaxation in a fixed cell, 8 runs (6 k-points, cell with vacuum): from 65 s (40 atoms, 5 steps) to 19 min (100 atoms, 7 steps) on 16 vCPUs, summing to 44 min.", "r²SCAN single point, 11 runs: from 7 s (20 atoms, 60 k-points) to 65 s (40 atoms, 12 k-points, cell with vacuum) on 4 vCPUs (AMD EPYC), summing to 6.0 min.", "r²SCAN single point, 11 runs: from 37 s (20 atoms, 800 k-points) to 6.5 min (60 atoms, 100 k-points, cell with vacuum) on 16 vCPUs, summing to 25 min.", "r²SCAN single point (120 atoms, 50 k-points, cell with vacuum): 24 min on 32 vCPUs (Intel Xeon).", "r²SCAN single point with band energies, 4 runs (cell with vacuum): from 2.1 min (60 atoms, 12 k-points, bands at 22 k-points) to 20 min (100 atoms, 8 k-points, bands at 18 k-points) on 16 vCPUs, summing to 30 min.", "r²SCAN single point with band energies (20 atoms, 24 k-points, bands at 1 k-point): 6 s on 4 vCPUs (AMD EPYC).", "HSE06 single point with band energies (20 atoms, 24 k-points, bands at 2 k-points): 1.9 min on 16 vCPUs (AMD EPYC).", "HSE06 single point, 4 runs (6 k-points, cell with vacuum): from 11 min (40 atoms) to 2.9 h (60 atoms) on 16 vCPUs, summing to 3.4 h.", "Together these used 99 vCPU-hours.", "These runs were for 6 cuts of its faces together."]}}